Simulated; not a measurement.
{"formula": "MgFeSi2O6", "space_group": "C2/c", "property": "orbital make-up of the electronic states", "method": {"name": "r²SCAN+U (U = 2.5 eV on Fe), with Löwdin's projections of the states", "program": "our DFT code", "known_error": "In our tests on eleven compounds of Cr to Ni, VASP's U, which acts on other orbitals than our DFT code's, gave the d states 1 to 9 points more of the valence edge, in one made the lowest empty state another band's, and moved the d states' centre up by up to 0.4 eV and the anion's p down by up to 0.6 in the five where those were compared, while another choice of orbitals often changes a share by 10 to 60% of itself."}, "notes": ["Our DFT code projects the states on free atoms' orbitals, made orthogonal by Löwdin's method, and our own script averages over energy, so counts and shares are approximate.", "A shell's centre is the mean energy of the middle 80% of its filled states, over all its element's atoms, and its marks are the means around their 10% and 90% points. Its count includes its share of the bonds, so a formally empty shell has one too.", "What a shell has below the lowest energy that is counted, as in the 2s bands of N, O and F, is left out, so its count can be short.", "Energies are from the valence-band top, and states are counted down to −12 eV. A shell may have gaps between its marks, so its centre is a mean and needn't be a level. Weight in a distant band can pull a mark far out, and the centre too.", "The U lowers the filled states of the shell that it acts on and raises the empty ones, so these figures depend on its size.", "The shares of the highest filled and the lowest empty state are means over any states that are degenerate with them. Those within 0.3 eV can differ, since a flatter band nearby can outweigh that state.", "The remaining notes are on the crystal's structure and ground state.", "In our tests on oxides, the gap in r²SCAN with a U missed measured ones by 0.5 eV on average, and was about as often too wide as too narrow.", "r²SCAN+U can choose the wrong magnetic order, or give one to a crystal that really has none."], "caution": "Some of these results are doubtful; see the notes after them.", "structure": {"cell": {"a": 10.073, "b": 8.881, "c": 5.358, "beta": 112.02}, "sites": [["Mg", "4e", 0, 0.2614, 0.25], ["Fe", "4e", 0, 0.9031, 0.25], ["Si", "8f", 0.2063, 0.4117, 0.6959], ["O", "8f", 0.1184, 0.2582, 0.6494], ["O", "8f", 0.121, 0.096, 0.1765], ["O", "8f", 0.1523, 0.5288, 0.8779]], "relaxed_in": "r²SCAN+U (U = 2.5 eV on Fe)", "starting_structure": "a calculated one from the Materials Project"}, "values": {"filled_shells": {"Fe 3d": {"electrons_per_atom": 6.2, "centre_eV": -3.34, "lower_mark_eV": -6.3, "upper_mark_eV": -0.4}, "Si 3p": {"electrons_per_atom": 0.9, "centre_eV": -6.71, "lower_mark_eV": -9.1, "upper_mark_eV": -4.0}, "O 2p": {"electrons_per_atom": 5.2, "centre_eV": -4.97, "lower_mark_eV": -8.2, "upper_mark_eV": -2.7}}, "shares_within_0.3_eV_of_the_valence_band_top_percent": {"Fe 3d": 92, "O 2p": 6, "the rest": 1}, "shares_within_0.3_eV_of_the_conduction_band_bottom_percent": {"Fe 3d": 33, "O 2p": 3, "Si 3p": 2, "the rest": 63}, "shares_of_the_highest_filled_state_percent": {"Fe 3d": 93, "O 2p": 6, "the rest": 1}, "shares_of_the_lowest_empty_state_percent": {"Fe 3d": 1, "Si 3p": 1, "the rest": 98}}, "ground_state": {"method": "r²SCAN+U", "program": "our DFT code", "energy_above_hull_meV_per_atom": 32, "magnetic_order": "antiferromagnetic"}, "notes_on_the_results": {"notes": ["The rest of the states lies in shells that aren't named, such as most elements' outer s, or in no orbital, as between the atoms. At the conduction-band bottom it is so large that the named shells are a poor description. Most metals' empty p shells aren't projected on, so their neighbours' counts and shares take in part of that weight.", "The remaining notes are on the crystal's structure and ground state.", "The crystal's relaxation moved far from the starting structure.", "The crystal lies 32 meV per atom above another structure of this formula, one from the Materials Project in space group Pbca.", "The electrons with a U may settle in several states, and this is the lowest that a search found in this cell."]}, "run_times": {"this_property": ["Our DFT code, r²SCAN+U single point with density of states (40 atoms, 45 k-points, 462-point k-mesh for the density of states, spin-polarised): 1.9 min on 16 vCPUs (AMD EPYC)."]}}